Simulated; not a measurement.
{"formula": "KUCl4", "space_group": "C2/c", "property": "band gap", "method": {"name": "HSE06, without phonons or spin–orbit coupling", "program": "dft", "known_error": "We have no test on such magnets, and in our tests on four magnetic dioxides of actinides HSE06 missed the measured gap by 0.3 eV on average."}, "notes": ["HSE06 with spin–orbit coupling isn't set up here for magnets.", "Spin–orbit coupling, which is left out, splits a partly filled f shell, and may change this gap markedly.", "Coordinates of k are in the reciprocal axes of the conventional cell.", "The remaining notes are on the crystal's structure and ground state.", "The ground state's moments on uranium are the spins alone, without the orbital moments that spin–orbit coupling brings. The real moments on uranium, and their order, may be quite different, or they may vanish.", "The ground state's two gaps alone don't show whether spin–orbit coupling has inverted the bands.", "r²SCAN+U can choose the wrong magnetic order, or give one to a crystal that really has none."], "caution": "The crystal's structure or ground state is in some doubt; see the notes after the results.", "values": {"band_gap_eV": 0.85, "gap_type": "direct", "valence_top_at": "zone-boundary point k = (0.5, 0.5, 0)", "conduction_bottom_at": "zone-boundary point k = (0.5, 0.5, 0)", "least_direct_gap_eV": 0.85, "band_gap_with_spin_orbit_eV": null, "sizes_of_the_largest_moments_within_atomic_spheres_μB": {"U": 2.59}}, "structure": {"cell": {"a": 9.316, "b": 13.415, "c": 6.865, "beta": 123.1}, "sites": [["K", "4e", 0, 0.1399, 0.25], ["U", "4e", 0, 0.5049, 0.25], ["Cl", "8f", 0.0941, 0.3367, 0.5606], ["Cl", "8f", 0.2186, 0.054, 0.7852]], "relaxed_in": "r²SCAN+U (U = 1 eV on uranium)", "starting_structure": "a calculated one from the Alexandria database"}, "ground_state": {"method": "r²SCAN+U", "program": "dft", "energy_above_hull_meV_per_atom": 93, "band_gap_eV": 0.34, "band_gap_with_spin_orbit_eV": 0.51, "magnetic_order": "ferromagnetic", "kind_of_order_is_decided_in_this_method": false}, "notes_on_the_results": {"notes": ["Both edges belong to the majority spin.", "The remaining notes are on the crystal's structure and ground state.", "The crystal lies 93 meV per atom above another structure of this formula, one from our own calculations in space group Pnma.", "The magnetic order is undecided, since the lowest states are too close to rank with confidence."]}, "run_times": {"this_property": ["HSE06 single point with band energies, 2 runs (12 atoms, 3×3×3 k-mesh, bands at 6 k-points, spin-polarised): 5.8 to 7.1 min each on 16 vCPUs.", "PBEsol+U single point, 2 runs (12 atoms, 12 k-points, spin-polarised): 32 s to 2.8 min each on 4 vCPUs (Intel Xeon).", "PBEsol+U search for the lowest filling of the orbitals (12 atoms, 12 k-points, spin-polarised, light settings): 5.4 min on 4 vCPUs (Intel Xeon).", "Together these used 4.0 vCPU-hours."]}}